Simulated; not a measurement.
{"formula": "AgBi3O6", "space_group": "Cmc2_1", "property": "optical response and colour of a metal", "method": {"name": "r²SCAN", "program": "dft", "known_error": "In our tests on 21 metals, its reflectance near 633 nm missed the measured one by 4 percentage points in the median, but by 19 to 28 in copper, TiN and AuAl₂, and in an earlier test by 38 in VN."}, "notes": ["The spectrum is that of independent particles, without local fields or spin–orbit coupling. The free electrons' damping isn't calculated, but taken as 0.1 eV. The transitions between bands are smeared by 0.1 eV, and their lifetimes, which would smooth peaks and dips, are left out.", "A reflectance is a flat surface's at normal incidence, and the colour is that of its mirror reflection in daylight. They and ε are means over polarisations. The film is free-standing and has that mean ε, and the sunlight is AM1.5G. The sphere is far smaller than the wavelength, and a value for a range is a mean over photon energy. The dip is the lowest clear local minimum from 390 to 750 nm, and its place is only rough.", "The remaining notes are on the crystal's structure and ground state.", "r²SCAN puts Cu's and Ag's filled d levels too high, so such a compound's gap is typically 0.8 to 1.5 eV too narrow, and can close."], "caution": "Some of these results are doubtful; see the notes after them.", "values": {"unscreened_plasma_energy_of_free_electrons_eV": null, "polarisation_of_plasmon_and_onset": "none, as they are those of the mean ε", "lowest_plasmon_eV": null, "interband_onset_eV": null, "reflectance_percent": {"450 nm": 21, "550 nm": 16, "633 nm": 22, "650 nm": 21}, "permittivity_at_633_nm": {"ε1": 5.2, "ε2": 3.7}, "dip_in_reflectance": {"wavelength_nm": 550, "reflectance_percent": 16}, "interband_ε2": {"0.5 eV": 17, "0.75 eV": 20, "1 eV": 4.8, "1.25 eV": 4.1, "1.5 eV": 2.6, "2 eV": 3.6, "3 eV": 1.8, "5 eV": 6.5}, "colour_CIELAB": {"L*": 50, "a*": 7, "b*": -4, "C*": 8}, "sunlight_absorbed_by_an_opaque_piece_percent": 75, "daylight_through_a_10_nm_film_percent": 77, "width_of_hyperbolic_range_eV": 0.15, "absorption_of_a_small_sphere_in_water_um2_per_um3": {"400 to 700 nm": 6.8, "700 to 1350 nm": 9.4}, "mean_interband_ε2_from_800_to_2500_nm": 9.3}, "structure": {"cell": {"a": 9.462, "b": 11.15, "c": 5.656}, "sites": [["Ag", "4a", 0, 0.1433, 0], ["Bi", "4a", 0, 0.3994, 0.4588], ["Bi", "8b", 0.1955, 0.1214, 0.5056], ["O", "4a", 0, 0.0252, 0.2909], ["O", "4a", 0, 0.2313, 0.6679], ["O", "8b", 0.1404, 0.4698, 0.7422], ["O", "8b", 0.1585, 0.2667, 0.2484]], "relaxed_in": "r²SCAN", "starting_structure": "a calculated one from the Alexandria database"}, "ground_state": {"method": "r²SCAN", "program": "dft", "energy_above_hull_meV_per_atom": 94, "magnetic_order": "none"}, "notes_on_the_results": {"notes": ["In this method it is a semimetal, whose few free carriers depend on how the Fermi level is smeared. Their plasma energy comes out about 0.6 eV (0.3 along a, 0.7 along b and 0.7 along c), which is too rough to count as a value, and the plasmon gets none either.", "Up to 8 eV, the mean ε₂ of the transitions between bands has local peaks of 3.7 at 2.0 eV, 2.5 at 2.7 eV and 7.5 at 5.7 eV. It is already over 1 at 0.3 eV, the lowest energy that is looked at, so no onset is given.", "At 633 nm, by axis, ε is 6.3 + 1.3i along a, 5.1 + 7.4i along b and 4.1 + 2.4i along c. Depending on the polarisation, it reflects 19% along a, 30% along b and 15% along c, a contrast of 15 points.", "Between 0.5 and 5 eV, a small sphere of it in water absorbs with its most prominent peak at 1.43 eV, where its cross-section for each volume is 13 μm² per μm³ and ε is −0.48 + 3.4i for the polarisation that absorbs most. By 5 eV that cross-section has risen further, to 27. The sphere's plasmon needs ε₁ near −3.5 and a small ε₂.", "From 0.93 eV to 1.08 eV the crystal is hyperbolic: ε₁ is negative for one polarisation and positive for another, and in both larger in size than ε₂. The loss matters least at 1.00 eV, where ε is 4.3 + 2.8i along a, 1.9 + 4.5i along b and −8.6 + 7.4i along c. Its lower end is set by the positive ε₁, and just beyond it ε is 3.8 + 3.9i along a. Its upper end is set by the negative ε₁, and just beyond it ε is −5.0 + 5.0i along c.", "The remaining notes are on the crystal's structure and ground state.", "Another structure of this formula, one from Alexandria in space group P2_1/c, lies 56 meV per atom below the crystal."]}, "run_times": {"this_property": ["r²SCAN single point with independent-particle optics (20 atoms, 200 k-points, 100-point k-mesh for the optics, 192 bands, k·p interpolation between the k-points): 44 s on 16 vCPUs (AMD EPYC)."]}}